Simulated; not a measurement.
{"series": "on α-cristobalite SiO₂(101) with 4.9 single silanols per nm²: InL₃ binds at O–H and loses L as HL", "what_changes": "the ligand L", "about": "These values are gathered from the members' own records, and the series may have further members that aren't given here. A pair of members is compared in the methods that have both. The methods disagree on it if two put it in opposite orders, each by more than any stated margin, and it's otherwise too close to tell if one is within that margin. Signs are counted likewise. A percentage is null where the mean size is within the margin. Agreement between methods doesn't show that they're right.", "quantities": [{"quantity": "the barrier from the lowest earlier minimum on the surface to the saddle, in eV", "methods_and_checks": ["Plane-wave PAW DFT on slabs in VASP 6.6.1, with no zero-point terms. A learned potential proposed the structures, r²SCAN+rVV10 converged them, and any other method is a single point on those. This sort of step missed our check against measurements. Against 4 measured apparent activation energies, of silanes with silica's OH and of water with Al–CH₃, with zero-point terms added, r²SCAN+rVV10 was off by 0.27 eV on average (31% of their mean size), and too low in 2. On the same structures the error was 0.26 eV (30%) in HSE06-D3(BJ), 0.28 eV (33%) in rev-vdW-DF2, 0.48 eV (56%) in RPBE. Of 5 differences over 0.3 eV between those cases, r²SCAN+rVV10 had the right sign in 3, and was off by 0.45 eV (55%) on average. One reference was measured in supercritical CO₂, and one is our slope through two measured rates. No barrier of a metal precursor, or on a nitride, was checked. As a rough test of energies, one molecule's ligand exchanges in r²SCAN+rVV10 released this share of a whole cycle's measured heat, which includes the film's condensation: 72% for Al₂O₃. These checks, and any counts of repeated searches, are from calculations in our DFT code, another code. On our DFT code's structures for 81 cases, VASP's barriers and energies differed from that code's by a mean 0.016 eV in r²SCAN+rVV10 (1.4% of their mean size), by 0.009 eV or less in HSE06-D3(BJ) and RPBE (under 1%), and by 0.031 eV in rev-vdW-DF2 (3%). In the 38 quickest of 64 cases that were repeated whole, r²SCAN+rVV10's values differed by a median 0.013 eV (1%). But three of those searches ended with another path or site, and had values up to fourfold, or 1.5 eV, apart. RPBE has no dispersion term, so can put a state that dispersion binds, as it does a large adsorbed molecule, far too high. The methods' agreement is therefore also counted without it. A value “on a cluster” is a hybrid's on the slab, corrected to the named method on a cluster that is cut from it, and so isn't independent of that hybrid's."], "members": [{"member": "Cl (monomer)", "r²SCAN+rVV10": 0.66, "CCSD(T) on a cluster": 0.78, "HSE06-D3(BJ)": 0.76, "rev-vdW-DF2": 0.69, "RPBE": 0.99, "ωB97M-V on a cluster": 0.8}, {"member": "Et", "r²SCAN+rVV10": 0.51, "HSE06-D3(BJ)": 0.61, "rev-vdW-DF2": 0.45, "RPBE": 0.43, "ωB97M-V on a cluster": 0.7}, {"member": "NMe₂ (monomer)", "note": "A path with no barrier was found."}, {"member": "acac", "note": "Its own record lists a doubt. Its path starts with a bond already parted, so its barrier may be only a later part's.", "r²SCAN+rVV10": 0.32, "HSE06-D3(BJ)": 0.37, "rev-vdW-DF2": 0.37, "RPBE": 1.34, "ωB97M-V on a cluster": 0.38}], "agreement": {"margin": 0.03, "all methods but CCSD(T) on a cluster and RPBE and ωB97M-V on a cluster": {"on_each_member's_sign": {"agree": 3, "disagree": 0}, "on_each_pair's_order": {"agree": 3, "disagree": 0}}, "all methods": {"on_each_member's_sign": {"agree": 3, "disagree": 0}, "on_each_pair's_order": {"agree": 1, "disagree": 2}}, "HSE06-D3(BJ) against r²SCAN+rVV10": {"on_each_member's_sign": {"agree": 3, "disagree": 0}, "on_each_pair's_order": {"agree": 3, "disagree": 0}, "mean_difference": 0.0833, "mean_absolute_difference_as_percent_of_the_mean_size": 16.8, "mean_absolute_difference_in_changes_between_members_as_percent_of_their_mean_size": 14.7}, "rev-vdW-DF2 against r²SCAN+rVV10": {"on_each_member's_sign": {"agree": 3, "disagree": 0}, "on_each_pair's_order": {"agree": 3, "disagree": 0}, "mean_difference": 0.00667, "mean_absolute_difference_as_percent_of_the_mean_size": 9.4, "mean_absolute_difference_in_changes_between_members_as_percent_of_their_mean_size": 32.4}, "RPBE against r²SCAN+rVV10": {"on_each_member's_sign": {"agree": 3, "disagree": 0}, "on_each_pair's_order": {"agree": 1, "disagree": 2}, "mean_difference": 0.423, "mean_absolute_difference_as_percent_of_the_mean_size": 96.0, "mean_absolute_difference_in_changes_between_members_as_percent_of_their_mean_size": 323.5}, "ωB97M-V on a cluster against r²SCAN+rVV10": {"on_each_member's_sign": {"agree": 3, "disagree": 0}, "on_each_pair's_order": {"agree": 3, "disagree": 0}, "mean_difference": 0.13, "mean_absolute_difference_as_percent_of_the_mean_size": 26.2, "mean_absolute_difference_in_changes_between_members_as_percent_of_their_mean_size": 38.2}}}, {"quantity": "the largest rise on the whole way from the reactants to the products, any desorption included, in eV", "methods_and_checks": ["Plane-wave PAW DFT on slabs in VASP 6.6.1, with no zero-point terms. A learned potential proposed the structures, r²SCAN+rVV10 converged them, and any other method is a single point on those. This sort of step missed our check against measurements. Against 4 measured apparent activation energies, of silanes with silica's OH and of water with Al–CH₃, with zero-point terms added, r²SCAN+rVV10 was off by 0.27 eV on average (31% of their mean size), and too low in 2. On the same structures the error was 0.26 eV (30%) in HSE06-D3(BJ), 0.28 eV (33%) in rev-vdW-DF2, 0.48 eV (56%) in RPBE. Of 5 differences over 0.3 eV between those cases, r²SCAN+rVV10 had the right sign in 3, and was off by 0.45 eV (55%) on average. One reference was measured in supercritical CO₂, and one is our slope through two measured rates. No barrier of a metal precursor, or on a nitride, was checked. As a rough test of energies, one molecule's ligand exchanges in r²SCAN+rVV10 released this share of a whole cycle's measured heat, which includes the film's condensation: 72% for Al₂O₃. These checks, and any counts of repeated searches, are from calculations in our DFT code, another code. On our DFT code's structures for 81 cases, VASP's barriers and energies differed from that code's by a mean 0.016 eV in r²SCAN+rVV10 (1.4% of their mean size), by 0.009 eV or less in HSE06-D3(BJ) and RPBE (under 1%), and by 0.031 eV in rev-vdW-DF2 (3%). In the 38 quickest of 64 cases that were repeated whole, r²SCAN+rVV10's values differed by a median 0.013 eV (1%). But three of those searches ended with another path or site, and had values up to fourfold, or 1.5 eV, apart. RPBE has no dispersion term, so can put a state that dispersion binds, as it does a large adsorbed molecule, far too high. The methods' agreement is therefore also counted without it. A value “on a cluster” is a hybrid's on the slab, corrected to the named method on a cluster that is cut from it, and so isn't independent of that hybrid's."], "members": [{"member": "Cl (monomer)", "r²SCAN+rVV10": 1.07, "CCSD(T) on a cluster": 1.01, "HSE06-D3(BJ)": 1.11, "rev-vdW-DF2": 1.03, "RPBE": 0.99, "ωB97M-V on a cluster": 1.06}, {"member": "Et", "r²SCAN+rVV10": 0.51, "HSE06-D3(BJ)": 0.61, "rev-vdW-DF2": 0.45, "RPBE": 0.78, "ωB97M-V on a cluster": 0.7}, {"member": "NMe₂ (monomer)", "note": "Other bonds changed too, so its value isn't this step's."}, {"member": "acac", "note": "Its own record lists a doubt. Its path starts with a bond already parted, so its barrier may be only a later part's.", "r²SCAN+rVV10": 1.06, "HSE06-D3(BJ)": 0.9, "rev-vdW-DF2": 0.85, "RPBE": 1.35, "ωB97M-V on a cluster": 0.99}], "agreement": {"margin": 0.03, "all methods but CCSD(T) on a cluster and RPBE and ωB97M-V on a cluster": {"on_each_member's_sign": {"agree": 3, "disagree": 0}, "on_each_pair's_order": {"agree": 2, "disagree": 0, "too_close_to_tell": 1}}, "all methods": {"on_each_member's_sign": {"agree": 3, "disagree": 0}, "on_each_pair's_order": {"agree": 2, "disagree": 1}}, "HSE06-D3(BJ) against r²SCAN+rVV10": {"on_each_member's_sign": {"agree": 3, "disagree": 0}, "on_each_pair's_order": {"agree": 2, "disagree": 0, "too_close_to_tell": 1}, "mean_difference": -0.00667, "mean_absolute_difference_as_percent_of_the_mean_size": 11.4, "mean_absolute_difference_in_changes_between_members_as_percent_of_their_mean_size": 46.4}, "rev-vdW-DF2 against r²SCAN+rVV10": {"on_each_member's_sign": {"agree": 3, "disagree": 0}, "on_each_pair's_order": {"agree": 2, "disagree": 0, "too_close_to_tell": 1}, "mean_difference": -0.103, "mean_absolute_difference_as_percent_of_the_mean_size": 11.7, "mean_absolute_difference_in_changes_between_members_as_percent_of_their_mean_size": 30.4}, "RPBE against r²SCAN+rVV10": {"on_each_member's_sign": {"agree": 3, "disagree": 0}, "on_each_pair's_order": {"agree": 2, "disagree": 0, "too_close_to_tell": 1}, "mean_difference": 0.16, "mean_absolute_difference_as_percent_of_the_mean_size": 24.2, "mean_absolute_difference_in_changes_between_members_as_percent_of_their_mean_size": 66.1}, "ωB97M-V on a cluster against r²SCAN+rVV10": {"on_each_member's_sign": {"agree": 3, "disagree": 0}, "on_each_pair's_order": {"agree": 2, "disagree": 0, "too_close_to_tell": 1}, "mean_difference": 0.0367, "mean_absolute_difference_as_percent_of_the_mean_size": 10.2, "mean_absolute_difference_in_changes_between_members_as_percent_of_their_mean_size": 46.4}}}, {"quantity": "the saddle's energy from the gas, in eV", "methods_and_checks": ["Plane-wave PAW DFT on slabs in VASP 6.6.1, with no zero-point terms. A learned potential proposed the structures, r²SCAN+rVV10 converged them, and any other method is a single point on those. This sort of step missed our check against measurements. Against 4 measured apparent activation energies, of silanes with silica's OH and of water with Al–CH₃, with zero-point terms added, r²SCAN+rVV10 was off by 0.27 eV on average (31% of their mean size), and too low in 2. On the same structures the error was 0.26 eV (30%) in HSE06-D3(BJ), 0.28 eV (33%) in rev-vdW-DF2, 0.48 eV (56%) in RPBE. Of 5 differences over 0.3 eV between those cases, r²SCAN+rVV10 had the right sign in 3, and was off by 0.45 eV (55%) on average. One reference was measured in supercritical CO₂, and one is our slope through two measured rates. No barrier of a metal precursor, or on a nitride, was checked. As a rough test of energies, one molecule's ligand exchanges in r²SCAN+rVV10 released this share of a whole cycle's measured heat, which includes the film's condensation: 72% for Al₂O₃. These checks, and any counts of repeated searches, are from calculations in our DFT code, another code. On our DFT code's structures for 81 cases, VASP's barriers and energies differed from that code's by a mean 0.016 eV in r²SCAN+rVV10 (1.4% of their mean size), by 0.009 eV or less in HSE06-D3(BJ) and RPBE (under 1%), and by 0.031 eV in rev-vdW-DF2 (3%). In the 38 quickest of 64 cases that were repeated whole, r²SCAN+rVV10's values differed by a median 0.013 eV (1%). But three of those searches ended with another path or site, and had values up to fourfold, or 1.5 eV, apart. RPBE has no dispersion term, so can put a state that dispersion binds, as it does a large adsorbed molecule, far too high. The methods' agreement is therefore also counted without it. A value “on a cluster” is a hybrid's on the slab, corrected to the named method on a cluster that is cut from it, and so isn't independent of that hybrid's."], "members": [{"member": "Cl (monomer)", "r²SCAN+rVV10": -0.66, "CCSD(T) on a cluster": -0.62, "HSE06-D3(BJ)": -0.6, "rev-vdW-DF2": -0.46, "RPBE": 0.49, "ωB97M-V on a cluster": -0.61}, {"member": "Et", "r²SCAN+rVV10": -0.53, "HSE06-D3(BJ)": -0.44, "rev-vdW-DF2": -0.42, "RPBE": 0.78, "ωB97M-V on a cluster": -0.38}, {"member": "NMe₂ (monomer)", "note": "A path with no barrier was found."}, {"member": "acac", "note": "Its own record lists a doubt. Its path starts with a bond already parted, so its barrier may be only a later part's.", "r²SCAN+rVV10": -1.23, "HSE06-D3(BJ)": -1.21, "rev-vdW-DF2": -1.03, "RPBE": 1.35, "ωB97M-V on a cluster": -1.19}], "agreement": {"margin": 0.03, "all methods but CCSD(T) on a cluster and RPBE and ωB97M-V on a cluster": {"on_each_member's_sign": {"agree": 3, "disagree": 0}, "on_each_pair's_order": {"agree": 3, "disagree": 0}}, "all methods": {"on_each_member's_sign": {"agree": 0, "disagree": 3}, "on_each_pair's_order": {"agree": 1, "disagree": 2}}, "HSE06-D3(BJ) against r²SCAN+rVV10": {"on_each_member's_sign": {"agree": 3, "disagree": 0}, "on_each_pair's_order": {"agree": 3, "disagree": 0}, "mean_difference": 0.0567, "mean_absolute_difference_as_percent_of_the_mean_size": 7.0, "mean_absolute_difference_in_changes_between_members_as_percent_of_their_mean_size": 10.0}, "rev-vdW-DF2 against r²SCAN+rVV10": {"on_each_member's_sign": {"agree": 3, "disagree": 0}, "on_each_pair's_order": {"agree": 3, "disagree": 0}, "mean_difference": 0.17, "mean_absolute_difference_as_percent_of_the_mean_size": 21.1, "mean_absolute_difference_in_changes_between_members_as_percent_of_their_mean_size": 12.9}, "RPBE against r²SCAN+rVV10": {"on_each_member's_sign": {"agree": 0, "disagree": 3}, "on_each_pair's_order": {"agree": 1, "disagree": 2}, "mean_difference": 1.68, "mean_absolute_difference_as_percent_of_the_mean_size": 208.3, "mean_absolute_difference_in_changes_between_members_as_percent_of_their_mean_size": 204.3}, "ωB97M-V on a cluster against r²SCAN+rVV10": {"on_each_member's_sign": {"agree": 3, "disagree": 0}, "on_each_pair's_order": {"agree": 3, "disagree": 0}, "mean_difference": 0.08, "mean_absolute_difference_as_percent_of_the_mean_size": 9.9, "mean_absolute_difference_in_changes_between_members_as_percent_of_their_mean_size": 15.7}}}, {"quantity": "the adsorption energy, in eV", "methods_and_checks": ["Plane-wave PAW DFT on slabs in VASP 6.6.1, with no zero-point terms. A learned potential proposed the structures, r²SCAN+rVV10 converged them, and any other method is a single point on those. This sort of step missed our check against measurements. Against 4 measured apparent activation energies, of silanes with silica's OH and of water with Al–CH₃, with zero-point terms added, r²SCAN+rVV10 was off by 0.27 eV on average (31% of their mean size), and too low in 2. On the same structures the error was 0.26 eV (30%) in HSE06-D3(BJ), 0.28 eV (33%) in rev-vdW-DF2, 0.48 eV (56%) in RPBE. Of 5 differences over 0.3 eV between those cases, r²SCAN+rVV10 had the right sign in 3, and was off by 0.45 eV (55%) on average. One reference was measured in supercritical CO₂, and one is our slope through two measured rates. No barrier of a metal precursor, or on a nitride, was checked. As a rough test of energies, one molecule's ligand exchanges in r²SCAN+rVV10 released this share of a whole cycle's measured heat, which includes the film's condensation: 72% for Al₂O₃. These checks, and any counts of repeated searches, are from calculations in our DFT code, another code. On our DFT code's structures for 81 cases, VASP's barriers and energies differed from that code's by a mean 0.016 eV in r²SCAN+rVV10 (1.4% of their mean size), by 0.009 eV or less in HSE06-D3(BJ) and RPBE (under 1%), and by 0.031 eV in rev-vdW-DF2 (3%). In the 38 quickest of 64 cases that were repeated whole, r²SCAN+rVV10's values differed by a median 0.013 eV (1%). But three of those searches ended with another path or site, and had values up to fourfold, or 1.5 eV, apart. RPBE has no dispersion term, so can put a state that dispersion binds, as it does a large adsorbed molecule, far too high. The methods' agreement is therefore also counted without it. A value “on a cluster” is a hybrid's on the slab, corrected to the named method on a cluster that is cut from it, and so isn't independent of that hybrid's."], "members": [{"member": "Cl (monomer)", "r²SCAN+rVV10": -1.33, "CCSD(T) on a cluster": -1.4, "HSE06-D3(BJ)": -1.36, "rev-vdW-DF2": -1.15, "RPBE": -0.5, "ωB97M-V on a cluster": -1.41}, {"member": "Et", "r²SCAN+rVV10": -1.04, "HSE06-D3(BJ)": -1.05, "rev-vdW-DF2": -0.87, "RPBE": 0.35, "ωB97M-V on a cluster": -1.09}, {"member": "acac", "note": "Its own record lists a doubt. Its path starts with a bond already parted, so its barrier may be only a later part's.", "r²SCAN+rVV10": -1.55, "HSE06-D3(BJ)": -1.58, "rev-vdW-DF2": -1.4, "RPBE": 0.01, "ωB97M-V on a cluster": -1.57}], "agreement": {"margin": 0.03, "all methods but CCSD(T) on a cluster and RPBE and ωB97M-V on a cluster": {"on_each_member's_sign": {"agree": 3, "disagree": 0}, "on_each_pair's_order": {"agree": 3, "disagree": 0}}, "all methods": {"on_each_member's_sign": {"agree": 1, "disagree": 1, "too_close_to_tell": 1}, "on_each_pair's_order": {"agree": 2, "disagree": 1}}, "HSE06-D3(BJ) against r²SCAN+rVV10": {"on_each_member's_sign": {"agree": 3, "disagree": 0}, "on_each_pair's_order": {"agree": 3, "disagree": 0}, "mean_difference": -0.0233, "mean_absolute_difference_as_percent_of_the_mean_size": 1.8, "mean_absolute_difference_in_changes_between_members_as_percent_of_their_mean_size": 3.9}, "rev-vdW-DF2 against r²SCAN+rVV10": {"on_each_member's_sign": {"agree": 3, "disagree": 0}, "on_each_pair's_order": {"agree": 3, "disagree": 0}, "mean_difference": 0.167, "mean_absolute_difference_as_percent_of_the_mean_size": 12.8, "mean_absolute_difference_in_changes_between_members_as_percent_of_their_mean_size": 5.9}, "RPBE against r²SCAN+rVV10": {"on_each_member's_sign": {"agree": 1, "disagree": 1, "too_close_to_tell": 1}, "on_each_pair's_order": {"agree": 2, "disagree": 1}, "mean_difference": 1.26, "mean_absolute_difference_as_percent_of_the_mean_size": 96.4, "mean_absolute_difference_in_changes_between_members_as_percent_of_their_mean_size": 143.1}, "ωB97M-V on a cluster against r²SCAN+rVV10": {"on_each_member's_sign": {"agree": 3, "disagree": 0}, "on_each_pair's_order": {"agree": 3, "disagree": 0}, "mean_difference": -0.05, "mean_absolute_difference_as_percent_of_the_mean_size": 3.8, "mean_absolute_difference_in_changes_between_members_as_percent_of_their_mean_size": 11.8}}}, {"quantity": "the reaction energy, in eV", "methods_and_checks": ["Plane-wave PAW DFT on slabs in VASP 6.6.1, with no zero-point terms. A learned potential proposed the structures, r²SCAN+rVV10 converged them, and any other method is a single point on those. This sort of step missed our check against measurements. Against 4 measured apparent activation energies, of silanes with silica's OH and of water with Al–CH₃, with zero-point terms added, r²SCAN+rVV10 was off by 0.27 eV on average (31% of their mean size), and too low in 2. On the same structures the error was 0.26 eV (30%) in HSE06-D3(BJ), 0.28 eV (33%) in rev-vdW-DF2, 0.48 eV (56%) in RPBE. Of 5 differences over 0.3 eV between those cases, r²SCAN+rVV10 had the right sign in 3, and was off by 0.45 eV (55%) on average. One reference was measured in supercritical CO₂, and one is our slope through two measured rates. No barrier of a metal precursor, or on a nitride, was checked. As a rough test of energies, one molecule's ligand exchanges in r²SCAN+rVV10 released this share of a whole cycle's measured heat, which includes the film's condensation: 72% for Al₂O₃. These checks, and any counts of repeated searches, are from calculations in our DFT code, another code. On our DFT code's structures for 81 cases, VASP's barriers and energies differed from that code's by a mean 0.016 eV in r²SCAN+rVV10 (1.4% of their mean size), by 0.009 eV or less in HSE06-D3(BJ) and RPBE (under 1%), and by 0.031 eV in rev-vdW-DF2 (3%). In the 38 quickest of 64 cases that were repeated whole, r²SCAN+rVV10's values differed by a median 0.013 eV (1%). But three of those searches ended with another path or site, and had values up to fourfold, or 1.5 eV, apart. RPBE has no dispersion term, so can put a state that dispersion binds, as it does a large adsorbed molecule, far too high. The methods' agreement is therefore also counted without it. A value “on a cluster” is a hybrid's on the slab, corrected to the named method on a cluster that is cut from it, and so isn't independent of that hybrid's."], "members": [{"member": "Cl (monomer)", "r²SCAN+rVV10": -0.41, "HSE06-D3(BJ)": -0.42, "rev-vdW-DF2": -0.25, "RPBE": 0.29}, {"member": "Et", "r²SCAN+rVV10": -2.12, "HSE06-D3(BJ)": -2.02, "rev-vdW-DF2": -1.98, "RPBE": -1.16, "ωB97M-V on a cluster": -2.1}, {"member": "NMe₂ (monomer)", "note": "Its own record lists a doubt.", "r²SCAN+rVV10": -2.04, "HSE06-D3(BJ)": -2.01, "rev-vdW-DF2": -1.84, "RPBE": -1.04}, {"member": "acac", "note": "Its own record lists a doubt. Its path starts with a bond already parted, so its barrier may be only a later part's.", "r²SCAN+rVV10": -0.86, "HSE06-D3(BJ)": -0.94, "rev-vdW-DF2": -0.81, "RPBE": 0.36}], "agreement": {"margin": 0.03, "all methods but RPBE and ωB97M-V on a cluster": {"on_each_member's_sign": {"agree": 4, "disagree": 0}, "on_each_pair's_order": {"agree": 5, "disagree": 0, "too_close_to_tell": 1}}, "all methods": {"on_each_member's_sign": {"agree": 2, "disagree": 2}, "on_each_pair's_order": {"agree": 4, "disagree": 1, "too_close_to_tell": 1}}, "HSE06-D3(BJ) against r²SCAN+rVV10": {"on_each_member's_sign": {"agree": 4, "disagree": 0}, "on_each_pair's_order": {"agree": 5, "disagree": 0, "too_close_to_tell": 1}, "mean_difference": 0.01, "mean_absolute_difference_as_percent_of_the_mean_size": 4.1, "mean_absolute_difference_in_changes_between_members_as_percent_of_their_mean_size": 9.2}, "rev-vdW-DF2 against r²SCAN+rVV10": {"on_each_member's_sign": {"agree": 4, "disagree": 0}, "on_each_pair's_order": {"agree": 6, "disagree": 0}, "mean_difference": 0.138, "mean_absolute_difference_as_percent_of_the_mean_size": 10.1, "mean_absolute_difference_in_changes_between_members_as_percent_of_their_mean_size": 7.4}, "RPBE against r²SCAN+rVV10": {"on_each_member's_sign": {"agree": 2, "disagree": 2}, "on_each_pair's_order": {"agree": 5, "disagree": 1}, "mean_difference": 0.97, "mean_absolute_difference_as_percent_of_the_mean_size": 71.5, "mean_absolute_difference_in_changes_between_members_as_percent_of_their_mean_size": 25.4}}}]}